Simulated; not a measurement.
{"formula": "Mg3HgSe4", "space_group": "P-43m", "property": "dielectric response", "method": {"name": "r²SCAN perturbation theory for the field, and r²SCAN+rVV10 finite displacements for the vibrations, at 0 K", "program": "dft", "known_error": "In our tests against measurements, in r²SCAN, electronic permittivities of main-group and closed-shell compounds were typically 4% too high (65 crystals), and static ones under 20 were 4% off (85, mostly measured at room temperature)."}, "notes": ["The indices and the reflectance, at normal incidence, hold well below the gap and above the vibrations, and the polarisability is by Clausius and Mossotti's relation.", "Tensors have x along a and y in the plane of a and b, and a Born tensor is that of the atom at its site's listed position, with a row for each direction of the field.", "The listed frequencies are harmonic, at Γ and transverse, with each degenerate set given once. Stability away from Γ wasn't calculated.", "The static permittivity is for a cell that keeps its shape, so it leaves out any part from a piezoelectric strain.", "The values leave out spin–orbit coupling.", "The remaining notes are on the crystal's structure and ground state.", "The gap in r²SCAN+rVV10 is typically 20 to 30% too narrow, by our tests.", "With spin–orbit coupling a gap in r²SCAN+rVV10 is usually too narrow, so it needn't be nearer the real one than the gap without."], "structure": {"cell": {"a": 5.979}, "sites": [["Mg", "3c", 0, 0.5, 0.5], ["Hg", "1a", 0, 0, 0], ["Se", "4e", 0.2575, 0.2575, 0.2575]], "relaxed_in": "r²SCAN+rVV10", "starting_structure": "a calculated one, made by putting other elements into a structure from the Materials Project or the Crystallography Open Database and relaxing it with the learned potential PET-OMat"}, "values": {"static_permittivity": 9.21, "electronic_permittivity": 5.33, "ionic_permittivity": 3.88, "refractive_index": 2.31, "principal_refractive_indices": [2.309, 2.309, 2.309], "birefringence": 0.0, "reflectance_below_the_gap": 0.156, "electronic_polarisability_Å3_per_formula_unit": 30.1, "static_permittivity_tensor": [[9.21, 0, 0], [0, 9.21, 0], [0, 0, 9.21]], "electronic_permittivity_tensor": [[5.33, 0, 0], [0, 5.33, 0], [0, 0, 5.33]], "born_charges_e": [{"site": "Mg", "mean": 1.93, "tensor": [[1.6, 0, 0], [0, 2.09, 0], [0, 0, 2.09]]}, {"site": "Hg", "mean": 2.49}, {"site": "Se", "mean": -2.07, "tensor": [[-2.07, -0.15, -0.15], [-0.15, -2.07, -0.15], [-0.15, -0.15, -2.07]]}], "infrared_active_frequencies_cm-1": [39, 151, 282, 302], "permittivity_that_each_adds": [1.12, 1.01, 1.68, 0.07], "other_optical_frequencies_cm-1": [80, 172, 173, 267], "highest_polar_longitudinal_frequency_cm-1": 329}, "ground_state": {"method": "r²SCAN+rVV10", "program": "dft", "energy_above_hull_meV_per_atom": 31, "magnetic_order": "none"}, "notes_on_the_results": {"notes": ["Of the 3.88 that the ions add to the mean permittivity, 1.68 comes from the vibration at 282 cm⁻¹ (kinetic energy 77% Mg and 23% Se), 1.12 from that at 39 cm⁻¹ (45% Hg, 42% Se and 13% Mg) and 1.01 from that at 151 cm⁻¹ (78% Se and 20% Hg). The polar vibrations' mean frequency, weighted by what each adds and taken over inverse squares, is 70 cm⁻¹.", "The lowest optical vibration's kinetic energy is 45% Hg, 42% Se and 13% Mg, and the highest one's 96% Mg."]}, "run_times": {"this_property": ["r²SCAN+rVV10 finite-difference Γ-point phonons with their ground state (8 atoms, 5×5×5 k-mesh): 34 s on 16 vCPUs (AMD EPYC).", "r²SCAN DFPT permittivity and Born charges with their ground state (8 atoms, 5×5×5 k-mesh, further k-points of its own for the field's response): 42 s on 4 vCPUs (Intel Xeon 6975P-C).", "Together these used 12 vCPU-minutes."]}}